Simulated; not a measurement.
{"formula": "C18H22Cl4N6O4Pt", "space_group": "P-1", "property": "electric field gradients and quadrupole couplings", "method": {"name": "r²SCAN+rVV10", "program": "dft", "known_error": "In our tests on 74 crystals, 83 quadrupole couplings of various elements lay typically 10% from the measured ones, and within 25% four times in five, though small ones can be far off."}, "notes": ["The gradients are for atoms at rest. Vzz is the tensor's principal value of largest size. A coupling is the size of eQVzz/h, for the isotope's tabulated quadrupole moment Q (Stone, IAEA, INDC(NDS)-0833, 2021). A site's number counts its element's sites in the structure's order.", "Spin–orbit coupling is left out, which can move the gradients at and beside Pt. In our tests it moved some heavy elements' by next to nothing, and Bi's in Bi₂Se₃ by over half.", "Our tests had no ²H, and no ¹⁴N in a molecule. Where water or a CH₃, NH₃ or NH₄ group turns, a measured coupling is an average, and can be far smaller.", "The remaining notes are on the crystal's structure and ground state.", "In a crystal of molecules, the gap in r²SCAN+rVV10 was typically 35 to 45% narrower than by G₀W₀ in our tests."], "structure": {"cell": {"a": 6.445, "b": 7.915, "c": 11.905, "alpha": 73.51, "beta": 82.39, "gamma": 76.73}, "sites": [["Pt", "1a", 0, 0, 0], ["C", "2i", 0.1946, 0.7121, 0.6831], ["C", "2i", 0.2037, 0.8467, 0.5786], ["C", "2i", 0.2104, 0.535, 0.6807], ["C", "2i", 0.2265, 0.8059, 0.471], ["C", "2i", 0.2343, 0.4988, 0.5718], ["C", "2i", 0.2409, 0.6305, 0.4663], ["C", "2i", 0.3172, 0.8227, 0.8286], ["C", "2i", 0.3538, 0.4109, 0.1811], ["C", "2i", 0.4576, 0.2117, 0.2236], ["O", "2i", 0.2643, 0.2814, 0.4729], ["O", "2i", 0.2921, 0.1944, 0.6609], ["N", "2i", 0.1709, 0.7573, 0.7922], ["N", "2i", 0.2646, 0.3118, 0.5685], ["N", "2i", 0.2735, 0.9023, 0.9132], ["H", "2i", 0.0289, 0.7559, 0.8411], ["H", "2i", 0.1952, 0.9832, 0.5823], ["H", "2i", 0.1918, 0.4366, 0.2215], ["H", "2i", 0.2072, 0.4275, 0.7607], ["H", "2i", 0.2335, 0.9112, 0.3902], ["H", "2i", 0.2594, 0.5952, 0.3837], ["H", "2i", 0.3449, 0.4525, 0.086], ["H", "2i", 0.3695, 0.1269, 0.1989], ["H", "2i", 0.4033, 0.9338, 0.9357], ["H", "2i", 0.442, 0.497, 0.2041], ["H", "2i", 0.4576, 0.1716, 0.3191], ["Cl", "2i", 0.145, 0.2537, 0.9759], ["Cl", "2i", 0.1734, 0.8672, 0.1728]], "relaxed_in": "r²SCAN+rVV10", "starting_structure": "a measured one from the Crystallography Open Database"}, "values": {"sites": {"Pt": {"Vzz_1e21_V_per_m2": null}, "C1": {"Vzz_1e21_V_per_m2": -2.79, "asymmetry": 0.12}, "C2": {"Vzz_1e21_V_per_m2": 3.66, "asymmetry": 0.18}, "C3": {"Vzz_1e21_V_per_m2": 3.27, "asymmetry": 0.26}, "C4": {"Vzz_1e21_V_per_m2": 3.13, "asymmetry": 0.07}, "C5": {"Vzz_1e21_V_per_m2": -2.99, "asymmetry": 0.7}, "C6": {"Vzz_1e21_V_per_m2": 3.21, "asymmetry": 0.27}, "C7": {"Vzz_1e21_V_per_m2": 3.38, "asymmetry": 0.64}, "C8": {"Vzz_1e21_V_per_m2": 1.14, "asymmetry": 0.09}, "C9": {"Vzz_1e21_V_per_m2": 1.42, "asymmetry": 0.74}, "O1": {"Vzz_1e21_V_per_m2": -22.0, "asymmetry": 0.69, "isotope": "17O", "quadrupole_coupling_size_MHz": 13.6, "highest_NQR_line_MHz": 3.79}, "O2": {"Vzz_1e21_V_per_m2": -22.3, "asymmetry": 0.63, "isotope": "17O", "quadrupole_coupling_size_MHz": 13.8, "highest_NQR_line_MHz": 3.89}, "N1": {"Vzz_1e21_V_per_m2": -9.17, "asymmetry": 0.26, "isotope": "14N", "quadrupole_coupling_size_MHz": 4.53, "highest_NQR_line_MHz": 3.7}, "N2": {"Vzz_1e21_V_per_m2": -2.44, "asymmetry": 0.09, "isotope": "14N", "quadrupole_coupling_size_MHz": 1.2, "highest_NQR_line_MHz": 0.93}, "N3": {"Vzz_1e21_V_per_m2": -4.59, "asymmetry": 0.49, "isotope": "14N", "quadrupole_coupling_size_MHz": 2.27, "highest_NQR_line_MHz": 1.98}, "H1": {"Vzz_1e21_V_per_m2": 3.3, "asymmetry": 0.21, "isotope": "2H", "quadrupole_coupling_size_MHz": 0.228, "highest_NQR_line_MHz": 0.183}, "H2": {"Vzz_1e21_V_per_m2": 2.78, "asymmetry": 0.04, "isotope": "2H", "quadrupole_coupling_size_MHz": 0.192, "highest_NQR_line_MHz": 0.146}, "H3": {"Vzz_1e21_V_per_m2": 2.84, "asymmetry": 0.03, "isotope": "2H", "quadrupole_coupling_size_MHz": 0.196, "highest_NQR_line_MHz": 0.149}, "H4": {"Vzz_1e21_V_per_m2": 2.73, "asymmetry": 0.04, "isotope": "2H", "quadrupole_coupling_size_MHz": 0.189, "highest_NQR_line_MHz": 0.143}, "H5": {"Vzz_1e21_V_per_m2": 2.86, "asymmetry": 0.05, "isotope": "2H", "quadrupole_coupling_size_MHz": 0.198, "highest_NQR_line_MHz": 0.151}, "H6": {"Vzz_1e21_V_per_m2": 2.84, "asymmetry": 0.03, "isotope": "2H", "quadrupole_coupling_size_MHz": 0.196, "highest_NQR_line_MHz": 0.149}, "H7": {"Vzz_1e21_V_per_m2": 2.8, "asymmetry": 0.03, "isotope": "2H", "quadrupole_coupling_size_MHz": 0.194, "highest_NQR_line_MHz": 0.147}, "H8": {"Vzz_1e21_V_per_m2": 2.66, "asymmetry": 0.06, "isotope": "2H", "quadrupole_coupling_size_MHz": 0.184, "highest_NQR_line_MHz": 0.141}, "H9": {"Vzz_1e21_V_per_m2": 3.59, "asymmetry": 0.15, "isotope": "2H", "quadrupole_coupling_size_MHz": 0.248, "highest_NQR_line_MHz": 0.195}, "H10": {"Vzz_1e21_V_per_m2": 2.82, "asymmetry": 0.03, "isotope": "2H", "quadrupole_coupling_size_MHz": 0.195, "highest_NQR_line_MHz": 0.148}, "H11": {"Vzz_1e21_V_per_m2": 2.72, "asymmetry": 0.04, "isotope": "2H", "quadrupole_coupling_size_MHz": 0.188, "highest_NQR_line_MHz": 0.143}, "Cl1": {"Vzz_1e21_V_per_m2": 27.1, "asymmetry": 0.07, "Vzz_axis": "towards a neighbouring Pt", "isotope": "35Cl", "quadrupole_coupling_size_MHz": 53.5, "highest_NQR_line_MHz": 26.8}, "Cl2": {"Vzz_1e21_V_per_m2": 28.5, "asymmetry": 0.03, "Vzz_axis": "towards a neighbouring Pt", "isotope": "35Cl", "quadrupole_coupling_size_MHz": 56.2, "highest_NQR_line_MHz": 28.1}}}, "ground_state": {"method": "r²SCAN+rVV10", "program": "dft", "energy_above_hull_meV_per_atom": 342, "magnetic_order": "none"}, "notes_on_the_results": {"notes": ["In 10²¹ V/m², Vzz comes out as −25.7 (asymmetry 0.29) at Pt. That isn't given as a value, since it's what is left of large parts that cancel, on which our codes have disagreed.", "By Löwdin's projections, Cl1's p orbital along the axis of Vzz holds 1.52 electrons, and the two across it 1.95 each on average; Cl2's p orbital along the axis of Vzz holds 1.51 electrons, and the two across it 1.97 each on average. These counts move charge from anions to cations, so they compare only between sites with like neighbours, and to about 0.03 electron. In our tests such counts followed large changes of a gradient, but not always those of about 10%."]}, "run_times": {"this_property": ["r²SCAN+rVV10 single point with electric field gradients (55 atoms, 90 k-points): 32 s on 16 vCPUs (AMD EPYC).", "r²SCAN+rVV10 single point (55 atoms, 90 k-points): 51 s on 16 vCPUs (AMD EPYC).", "Together these used 22 vCPU-minutes."]}}